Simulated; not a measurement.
{"formula": "Mg3NiIn3Ge2", "space_group": "P-62m", "property": "relaxed structure and formation energy", "method": {"name": "r²SCAN", "program": "dft", "known_error": "On alloys and other crystals with few anions or none in our tests, it missed measured formation enthalpies by 0.05 eV per atom and volumes by 1.5% on average. Its competing phases and elements may have used any of our builds. Put on one zero, their energies agreed within 0.13 meV per atom in nine of ten, but about one magnetic run in fifty ended in another state."}, "notes": ["The hull is built from a list of measured and predicted phases of these elements, in the same method. Most of those were relaxed by a learned potential and then loosely by DFT, which in a few left the potential's cell as it was.", "In our tests the cohesive energies of 22 transition metals missed by 0.4 eV per atom on average, and a compound carries its elements' errors in proportion.", "The states at the Fermi level are averaged over about 0.1 eV.", "Our list of phases has no other structure of this formula, so none was compared."], "structure": {"cell": {"a": 7.176, "c": 3.985}, "sites": [["Mg", "3f", 0.3878, 0, 0], ["Ni", "1a", 0, 0, 0], ["In", "3g", 0.7518, 0, 0.5], ["Ge", "2d", "1/3", "2/3", 0.5]], "relaxed_in": "r²SCAN", "before_relaxation": {"source": "a guess, made by putting other elements into a known structure and scaling its cell", "space_group": "P-62m", "cell": {"a": 7.093, "c": 4.126}, "sites": [["Mg", "3f", 0.3994, 0, 0], ["Ni", "1a", 0, 0, 0], ["In", "3g", 0.7549, 0, 0.5], ["Ge", "2d", "1/3", "2/3", 0.5]]}}, "values": {"formation_energy_eV_per_atom": -0.136, "energy_above_hull_meV_per_atom": 107, "cohesive_energy_eV_per_atom": 2.88, "band_gap_eV": 0.0, "states_at_fermi_level_per_eV_per_atom": 0.18, "unenhanced_sommerfeld_coefficient_mJ_per_K2_per_mol_of_atoms": 0.42, "density_g_per_cm3": 5.81, "volume_Å3_per_atom": 19.74, "magnetic_order": "none", "dimensions_of_bonding": 3, "is_polar": false, "nearest_neighbours_Å": {"Ni–In": 2.67, "In–Ge": 2.75, "Mg–Ni": 2.78}, "neighbours": {"Mg": "1 Ni at 2.78 Å, 4 Ge at 2.98 Å and 6 In (4 at 3.15 and 2 at 3.28 Å)", "Ni": "6 In at 2.67 Å and 3 Mg at 2.78 Å", "In": "2 Ni at 2.67 Å, 2 Ge at 2.75 Å, 2 In at 3.08 Å and 6 Mg (4 at 3.15 and 2 at 3.28 Å) [distorted cuboctahedron]", "Ge": "3 In at 2.75 Å and 6 Mg at 2.98 Å"}, "shortest_distances_of_other_pairs_Å": {"Mg–Mg": 3.85, "Ni–Ni": 3.99, "Ge–Ge": 3.99}, "lowest_mixture_of_other_formulas": [{"formula": "Mg2Ge", "space_group": "Fm-3m", "share_of_atoms": 0.5, "formation_energy_eV_per_atom": -0.351, "structure_is_from": "the Materials Project"}, {"formula": "Ni3In7", "space_group": "Im-3m", "share_of_atoms": 0.37, "formation_energy_eV_per_atom": -0.183, "structure_is_from": "the Materials Project"}, {"formula": "In", "share_of_atoms": 0.074}, {"formula": "Ge", "share_of_atoms": 0.056}], "energy_above_that_mixture_meV_per_atom": 107}, "notes_on_the_results": {"notes": ["DFT reaches this structure both by itself and after a learned potential has taken the relaxation's first steps. No distortion of lower symmetry was looked for, except any that an order of spins or orbitals brings, so the crystal may be unstable against one.", "The formation energy is relative to hcp Mg, ferromagnetic fcc Ni, tetragonal In and diamond Ge.", "No lower state came from starting with parallel or opposed spins."]}, "run_times": {"relaxation_and_ground_state": ["The learned potential PET-OMat, first guess at the structure, which DFT may not use (9 atoms): 13 s on 4 vCPUs (AMD EPYC).", "r²SCAN single point, 10 runs: from 9 s (9 atoms, 225 k-points, light settings) to 26 s (18 atoms, 5×5×5 k-mesh, spin-polarised, light settings) on 4 vCPUs, summing to 2.6 min.", "r²SCAN single point, 2 runs (18 atoms, spin-polarised, light settings): 16 s (162 k-points) and 36 s (180 k-points) on 16 vCPUs (AMD EPYC).", "r²SCAN relaxation, 3 runs (9 atoms): from 17 s (250 k-points, 2 steps) to 37 s (250 k-points, 9 steps) on 4 vCPUs (AMD EPYC), summing to 72 s.", "r²SCAN relaxation (9 atoms, 637 k-points, 5 steps): 15 s on 16 vCPUs (AMD EPYC).", "r²SCAN single point with band energies (9 atoms, 360 k-points, bands at 128 k-points): 11 s on 16 vCPUs (AMD EPYC).", "Together these used 37 vCPU-minutes."]}}